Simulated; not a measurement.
{"formula": "Ti2AlSb3", "space_group": "P-4m2", "property": "Mössbauer parameters", "of": {"nucleus": "121Sb"}, "method": {"name": "r²SCAN", "program": "dft", "known_error": "In our tests its isomer shifts missed 16 measured ones by 0.5 mm/s on average, and its quadrupole couplings missed 83 measured ones of various elements, three of them Sb's, by 10% in the median."}, "notes": ["The parameters are for atoms at rest. Velocities are for the γ ray of 37.13 keV. The coupling is eQVzz, for the ground level's tabulated quadrupole moment Q of −543 mb (Stone, IAEA, INDC(NDS)-0833, 2021). A site's number counts its element's sites in the structure's order.", "The isomer shift is against InSb, from the density at the nucleus by a straight line that is fitted to the measured shifts of 16 sites. In our tests that line put InSb itself at +0.47 mm/s, and not at zero. How well it ranks similar crystals hasn't been tested.", "Spin–orbit coupling is left out, which can move the gradients at and beside Sb. In our tests it moved some heavy elements' by next to nothing, and Bi's in Bi₂Se₃ by over half."], "values": {"sites": {"Sb1": {"isomer_shift_mm_per_s": 1.58, "quadrupole_coupling_mm_per_s": 4.17, "Vzz_1e21_V_per_m2": -9.51, "asymmetry": 0, "Vzz_axis": "along c"}, "Sb2": {"isomer_shift_mm_per_s": 0.0, "quadrupole_coupling_mm_per_s": -2.74, "Vzz_1e21_V_per_m2": 6.25, "asymmetry": 0.56, "Vzz_axis": "along c (towards a neighbouring Ti)"}}, "mean_isomer_shift_mm_per_s": 0.52}, "structure": {"cell": {"a": 3.825, "c": 8.348}, "sites": [["Ti", "2g", 0, 0.5, 0.2601], ["Al", "1a", 0, 0, 0], ["Sb", "1b", 0.5, 0.5, 0], ["Sb", "2g", 0, 0.5, 0.6183]], "relaxed_in": "r²SCAN", "starting_structure": "a calculated one, made by putting other elements into a structure from the Materials Project or the Crystallography Open Database and relaxing it with the learned potential PET-OMat"}, "ground_state": {"method": "r²SCAN", "program": "dft", "energy_above_hull_meV_per_atom": 57, "magnetic_order": "none"}, "notes_on_the_results": {"notes": ["By Löwdin's projections, Sb1's valence shell holds 1.41 s and 3.56 p electrons, of which the p orbital along the axis of Vzz holds 1.31 electrons, and the two across it 1.12 each on average; Sb2's valence shell holds 1.67 s and 3.53 p electrons, of which the p orbital along the axis of Vzz holds 1.15 electrons, and the two across it 1.19 each on average. These counts move charge from anions to cations, so they compare only between sites with like neighbours, and to about 0.03 electron. In our tests an imbalance of under 0.2 electron followed the gradient poorly. In a few test crystals an s electron was worth about −19 mm/s of shift, and a p electron +1."]}, "run_times": {"this_property": ["r²SCAN single point with electric field gradients (6 atoms, 3,150 k-points): 15 s on 16 vCPUs (AMD EPYC).", "r²SCAN single point with electric field gradients (6 atoms, 1,440 k-points): 25 s on 4 vCPUs (AMD EPYC).", "r²SCAN single point (6 atoms, 726 k-points): 15 s on 4 vCPUs (AMD EPYC).", "Together these used 6.7 vCPU-minutes."]}}